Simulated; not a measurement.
{"formula": "CsKNa2Se2", "space_group": "P4mm", "property": "electric field gradients and quadrupole couplings", "method": {"name": "r²SCAN+rVV10", "program": "dft", "known_error": "In our tests on 74 crystals, 83 quadrupole couplings of various elements lay typically 10% from the measured ones, and within 25% four times in five, though small ones can be far off."}, "notes": ["The gradients are for atoms at rest. Vzz is the tensor's principal value of largest size. A coupling is the size of eQVzz/h, for the isotope's tabulated quadrupole moment Q (Stone, IAEA, INDC(NDS)-0833, 2021). A site's number counts its element's sites in the structure's order.", "The remaining notes are on the crystal's structure and ground state.", "The gap in r²SCAN+rVV10 is typically 20 to 30% too narrow, by our tests."], "values": {"sites": {"Cs": {"Vzz_1e21_V_per_m2": 1.87, "asymmetry": 0.0, "isotope": "133Cs", "quadrupole_coupling_size_MHz": 0.155, "highest_NQR_line_MHz": 0.033}, "K": {"Vzz_1e21_V_per_m2": 0.59, "asymmetry": 0.0, "isotope": "39K", "quadrupole_coupling_size_MHz": 0.855, "highest_NQR_line_MHz": 0.427}, "Na": {"Vzz_1e21_V_per_m2": 0.22, "asymmetry": 0.52, "Vzz_axis": "along c", "isotope": "23Na", "quadrupole_coupling_size_MHz": 0.546, "highest_NQR_line_MHz": 0.285}, "Se1": {"Vzz_1e21_V_per_m2": -2.59, "asymmetry": 0.0}, "Se2": {"Vzz_1e21_V_per_m2": 5.35, "asymmetry": 0.0}}}, "structure": {"cell": {"a": 4.848, "c": 7.898}, "sites": [["Cs", "1a", 0, 0, 0], ["K", "1b", 0.5, 0.5, 0.3022], ["Na", "2c", 0.5, 0, 0.6468], ["Se", "1a", 0, 0, 0.4411], ["Se", "1b", 0.5, 0.5, 0.8519]], "relaxed_in": "r²SCAN+rVV10", "starting_structure": "a calculated one from the Open Quantum Materials Database"}, "ground_state": {"method": "r²SCAN+rVV10", "program": "dft", "energy_above_hull_meV_per_atom": 24, "magnetic_order": "none"}, "run_times": {"this_property": ["r²SCAN+rVV10 single point with electric field gradients (6 atoms, 192 k-points): 22 s on 4 vCPUs (Intel Xeon)."]}}